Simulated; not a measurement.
{"formula": "RbUOBr4", "space_group": "C2/m", "property": "magnetic ordering temperature, exchange couplings and magnons", "method": {"name": "r²SCAN+rVV10 fit to collinear orders' energies, with a classical Monte Carlo", "program": "The DFT code and UppASD 6.0.2", "known_error": "Our tests had too few crystals with such spins to give its error."}, "notes": ["The couplings are from the energies of collinear orders, with the relaxed crystal held. 14 runs were made, in cells of up to 28 atoms. The k-meshes have 12 to 36 points.", "The Curie–Weiss temperature is much rougher than an ordering temperature, and can have the wrong sign where couplings compete.", "With the same couplings, quantum spins S would have mean-field and Curie–Weiss temperatures (S + 1)/S times as large as these classical ones.", "The remaining notes are on the crystal's structure and ground state.", "A partly filled 5f shell has several states in r²SCAN, and a calculation can end in one that is up to 0.1 eV per atom above the lowest, with another gap and another ranking of the magnetic orders.", "The ground state's moments on uranium are the spins alone, without the orbital moments that spin–orbit coupling brings. The real moments on uranium, and their order, may be quite different, or they may vanish.", "r²SCAN puts the filled 5f levels of uranium too high and the empty ones too low, so the real gap may be much wider than r²SCAN's, as it was by 1.5 to 2 eV in our tests of three dioxides.", "With spin–orbit coupling a gap in r²SCAN+rVV10 is usually too narrow, so it needn't be nearer the real one than the gap without.", "r²SCAN+rVV10 can choose the wrong magnetic order, or give one to a crystal that really has none."], "caution": "Some of these results are doubtful; see the notes after them.", "structure": {"cell": {"a": 13.442, "b": 4.124, "c": 8.132, "beta": 108.06}, "sites": [["Rb", "2a", 0, 0, 0], ["U", "2d", 0, 0.5, 0.5], ["O", "2c", 0, 0, 0.5], ["Br", "4i", 0.3499, 0, 0.1824], ["Br", "4i", 0.3541, 0, 0.6699]], "relaxed_in": "r²SCAN+rVV10", "starting_structure": "a guess, made by putting other elements into another crystal's structure, and relaxing or resizing it with learned potentials"}, "values": {"neel_temperature_K": null}, "ground_state": {"method": "r²SCAN+rVV10", "program": "dft", "energy_above_hull_meV_per_atom": 0, "magnetic_order": "antiferromagnetic"}, "notes_on_the_results": {"notes": ["Because of the f moments of U, none of the figures below is given as a value.", "They are fitted to E = −Σ J e·e over pairs of unit vectors, so a positive J favours parallel spins. There are 4 couplings, out to 8.2 Å, which take in those of longer bonds. Of the couplings, 2 are too small to tell from none, and taken as none. The fit misses the energies by 0.07 meV per spin, where those energies span 8.0 meV per spin. The spins are U 1.0 μB, by the orders' net moments. Spin–orbit coupling is left out, and the functional describes the f moments of U badly, so what follows may be far from the truth.", "The chief couplings in meV, each with the first atom's number of such neighbours and how their spins lie: U–U −3.89 (2 at 4.12 Å, opposed), −0.06 (2 at 8.13 Å, opposed).", "All of one atom's couplings add up to: U +7.91 meV. In such a sum each counts as positive where it favours this order. In the model, parallel spins lie 7.9 meV per spin above this order, with the structure held.", "In the model this order is stable against every small turn, so no spiral, canting or other order lies lower.", "In a classical Monte Carlo (UppASD) it orders at 3.9 K, against 31 K in mean field. In one direction its order has next to no stiffness, since its layers or chains are hardly coupled or since couplings cancel, and a lone layer or chain of such spins never quite orders. So the Monte Carlo's figure is only an estimate: the temperature at which the order spreads across the finite sample that was simulated, or across one of its layers. Whether and where the real crystal orders would depend on its anisotropy and on quantum fluctuations, which are left out. The Curie–Weiss temperature is −31 K for these classical spins.", "Magnons, by UppASD's linear spin-wave theory without anisotropy: their band is 16 meV wide, and long waves travel at 9.8 km/s in the fastest direction. The long waves' speed in the slowest direction couldn't be settled."]}, "run_times": {"this_property": ["r²SCAN+rVV10 single point, 12 runs (spin-polarised): from 6 s to 30 s (both of those: 14 atoms, 36 k-points) on 16 vCPUs, summing to 3.0 min.", "r²SCAN+rVV10 single point, 2 runs (14 atoms, 24 k-points, spin-polarised): 36 to 44 s each on 4 vCPUs (Intel Xeon).", "UppASD, classical Heisenberg Monte Carlo temperature scan with the model's ground state and spin waves (2 spins and 4 couplings per cell, supercells of some thousands of spins): 21 s on 16 vCPUs (AMD EPYC).", "Together these used 59 vCPU-minutes."]}}